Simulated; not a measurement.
{"formula": "TbPdAl", "space_group": "P-62m", "property": "surface energy and work function", "of": {"face": "(1 0 -1 0)", "termination": "Tb, with Pd at 0.51 Å beneath it as cut"}, "method": {"name": "r²SCAN on a slab", "program": "our DFT code", "known_error": "In our r²SCAN tests, work functions were 0.2 eV too low on average and up to 0.7 (37 faces of 16 crystals), and five elements' mean surface energies within 21% of measurement; compounds' are untested."}, "notes": ["The surface stress is rough: in our test on one face of a metal, it went from 0.8 to 1.9 N/m with the mesh and the thickness.", "The cut breaks 13.7 Tb–Al (3.22 Å), 13.7 Tb–Pd (2.96 Å), 13.7 Tb–Tb (3.67 Å) and 6.9 Pd–Al (2.78 Å) bonds per nm², for the two new faces together.", "The slab is bare and stoichiometric. A learned potential (PET-OMat) chose its cut and starting positions, from which r²SCAN relaxed it. A reconstruction may have been missed, and no other thickness was tried.", "The remaining notes are on the crystal's structure and ground state.", "A real form can lie above another if it is made at high pressure or temperature. DFT can also misrank two forms, as r²SCAN puts rutile above anatase, and hcp Co above bcc.", "Tb is calculated as trivalent, with its 4f electrons held in the core, so their moment and levels are left out. Its PAW file is pslibrary's, regenerated with an added f projector that was set by agreement with VASP."], "caution": "The crystal's structure or ground state is in some doubt; see the notes after the results.", "structure": {"cell": {"a": 7.062, "c": 4.131}, "sites": [["Tb", "3f", 0.4172, 0, 0], ["Pd", "1a", 0, 0, 0], ["Pd", "2d", "1/3", "2/3", 0.5], ["Al", "3g", 0.7671, 0, 0.5]], "relaxed_in": "r²SCAN", "starting_structure": "a calculated one from the Materials Project", "slab": {"atoms": 27, "thickness_A": 18.3, "surface_cell": {"a": 4.13, "b": 7.06, "gamma": 90.0}}}, "values": {"surface_energy_J_per_m2": 1.45, "work_function_eV": 2.92, "tensile_surface_stress_averaged_over_directions_N_per_m": 1.0, "outer_atoms_move_out_from_slab_middle_A": {"Tb": -0.18}}, "ground_state": {"method": "r²SCAN", "program": "our DFT code", "energy_above_hull_meV_per_atom": 11, "magnetic_order_without_4f_moments": "none"}, "notes_on_the_results": {"notes": ["The remaining notes are on the crystal's structure and ground state.", "The crystal lies 11 meV per atom above another structure of this formula, one from the Materials Project in space group Pnma."]}, "run_times": {"this_property": ["The learned potential PET-OMat, first guess at the structure, which DFT may not use (9 atoms): 14 s on 4 vCPUs (AMD EPYC).", "The learned potential PET-OMat, screening and relaxations of candidate slabs, 3 runs (at most 112 atoms): from 29 s (1 face) to 2.4 min (11 faces) on 16 vCPUs, summing to 4.0 min.", "Our DFT code, r²SCAN relaxation in a fixed cell, 3 runs (cell with vacuum): from 28 s (27 atoms, 36 k-points, 7 steps) to 1.9 min (36 atoms, 25 k-points, 5 steps) on 16 vCPUs, summing to 3.7 min.", "Our DFT code, r²SCAN single point, 3 runs (cell with vacuum): from 18 s (27 atoms, 64 k-points) to 68 s (36 atoms, 49 k-points) on 16 vCPUs, summing to 2.3 min.", "Our DFT code, r²SCAN single point, 3 runs (9 atoms): from 56 s (1,024 k-points) to 3.4 min (1,232 k-points) on 4 vCPUs (Intel Xeon), summing to 7.7 min.", "Together these used 3.2 vCPU-hours.", "These runs were for 3 cuts of its faces together."]}}